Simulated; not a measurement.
{"formula": "BaBi2O6", "space_group": "P-31m", "property": "point defect", "of": {"defect": "interstitial O"}, "method": {"name": "r²SCAN supercell at one k-point, searched from several starting structures in PBEsol, relaxed in VASP, given its energies by single points in our DFT code, corrected for its size, and set against HSE06's band edges", "program": "VASP 6.6.1 for the supercells' structures, with our DFT code for their energies, our DFT code for the band edges and the permittivity, our DFT code for the search for higher spins, and pydefect 0.10.1 for the correction", "known_error": "This sort of defect wasn't checked systematically, but donors' levels deeper than 0.1 eV were 0.4 eV from measured ones on average, and anion vacancies' 0.6 eV; formation energies were 0.5 eV off for Schottky and Frenkel pairs, nearly all in halides, and a like calculation of neutral oxygen vacancies was 0.8 eV off. All those tests but the oxygen vacancies' had VASP's energies for the supercells, and not our DFT code's. For those energies the cells weren't relaxed again in our DFT code, which would usually change the energies only slightly."}, "notes": ["Charges from +4 to −2 were calculated, in a supercell of 54 atoms whose images lie 9.7 Å apart. There, at one mean-value k-point, away from Γ, VASP relaxed 25 defect structures with PBEsol, and then, with r²SCAN, the best at each charge that the defect held. A relaxation stops, often at its first step in the second functional, once it is predicted to gain under 4 meV more in the first or 8 meV in the second, and that gain is counted. One that runs out of steps may have up to 50 meV left. The size correction (after Kumagai and Oba) uses a static permittivity of 8.3 to 13.0 by axis.", "The remaining notes are on the crystal's structure and ground state.", "The gap in r²SCAN is typically 20 to 30% too narrow, by our tests."], "caution": "Some of these results are doubtful; see the notes after them.", "values": {"host_band_gap_eV": 2.82, "stable_charges": null, "transition_levels": [{"charges": "+4/+3", "above_valence_band_eV": null, "below_conduction_band_eV": null}, {"charges": "+3/+2", "above_valence_band_eV": null, "below_conduction_band_eV": null}, {"charges": "+2/+1", "above_valence_band_eV": null, "below_conduction_band_eV": null}, {"charges": "+1/0", "above_valence_band_eV": 1.8, "below_conduction_band_eV": 1.02}], "formation_energy_with_fermi_level_at_valence_band_top_eV": {"+4": null, "+3": -2.61, "+2": null, "+1": -0.53, "0": 1.27, "-1": 4.87, "-2": 7.87}, "formation_energy_with_fermi_level_in_mid_gap_eV": null, "growth_for_these_energies": {"chemical_potentials_from_elements_at_0_K_eV": {"O": -0.15}, "in_equilibrium_with": ["solid Ba₂Bi₂O₇ (structure by analogy)", "solid Bi₄O₇ from the Materials Project"]}, "unpaired_electrons": {"+4": null, "+3": 1, "+2": 0, "+1": 1, "0": 0}}, "structure": {"cell": {"a": 5.606, "c": 5.779}, "sites": [["Ba", "1a", 0, 0, 0], ["Bi", "2d", "1/3", "2/3", 0.5], ["O", "6k", 0.3805, 0, 0.295]], "relaxed_in": "r²SCAN", "starting_structure": "a calculated one, made by putting other elements into a structure from the Materials Project or the Crystallography Open Database and relaxing it with the learned potential PET-OMat"}, "ground_state": {"method": "r²SCAN", "program": "our DFT code", "energy_above_hull_meV_per_atom": 0, "magnetic_order": "none"}, "notes_on_the_results": {"notes": ["Aligned by the mean electrostatic potential, HSE06's valence-band top lies 0.74 eV below r²SCAN's, and its conduction-band bottom 0.20 eV above r²SCAN's, whose gap is 1.87 eV with the supercell's settings. These values leave out spin–orbit coupling, which widens the ground state's gap by 0.03 eV. Unless it is said below, a deep level stays put while those edges move, so its depth changes by that edge's shift.", "The formation energies and levels are from single points in our DFT code with r²SCAN, at the same k-point, on the structures that VASP relaxed: the perfect cell's and the defect's at charges of +4, +3, +2, +1, 0, −1 and −2. The elements' energies are our DFT code's too, as the chemical potentials are. The structures, the spins, the orbitals that decide which states count and the relaxation that follows a capture are VASP's. So are r²SCAN's own gap and band edges above, and the energy by which the perfect crystal traps a carrier, which therefore compares only roughly with the energies here.", "At a charge of 0, it has 1 O at 1.45 Å, and one O atom has moved 0.9 Å away from it. At a charge of +1, with one unpaired electron and 91% of the atoms' spin on two O, it has 1 O at 1.32 Å, and one O atom has moved 0.9 Å away from it. At a charge of +3, with one unpaired electron and 75% of the atoms' spin on two O, it has 2 O at 1.32 to 1.38 Å, and one O atom has moved 1.1 Å off its site. At a charge of +4, it has 2 O at 1.29 to 1.34 Å, and one O atom has moved 1.4 Å off its site.", "By these energies the crystal can't form from O₂ at 1000 K and 1 bar (−1.10 eV for O), so the growth that needs the least of that gas is taken, whether or not it is the best. From its element at 0 K, whatever else that would form, it costs 0.15 eV less.", "Where a closed shell's last filled and first empty orbitals lay close in energy and were at least partly localised, our DFT code relaxed it in r²SCAN both without spin and as a triplet. For the charge of +4, where they lay 0.21 eV apart, the triplet puts a hole into the valence band, and so isn't counted as a state of the defect; its total energy is 0.03 eV higher than the closed shell's. With the true, wider gap the defect might hold such a triplet, so the spin at +4 is unsure in r²SCAN. No state with opposed spins and no net moment was sought.", "The following capture's numbers are only for information, and aren't settled, since the energy of one of its two charges isn't. At a charge of +3 the defect can capture an electron from the conduction-band bottom, which frees 1.58 eV. The atoms then move, and give 0.93 eV to phonons, so the emission peaks at 0.64 eV. Of that relaxation, 0.17 eV is the correction for the cell's size, mostly for the ions' polarisation beyond it. The motion and its forces are only those within the cell. By the forces that set off that motion, the phonons' mean energy is 62 meV, and so the Huang–Rhys factor is 15. That makes the band 0.57 eV wide at half its height in the cold, and 0.62 eV at 300 K. The two states' parabolas cross 0.11 eV up, which is the classical barrier to capture without light. Any error in HSE06's gap passes into these energies. This capture is at the level (+3/+2), 1.24 eV above the valence-band top and 1.58 eV below the conduction-band bottom. That isn't among the levels above, since the state at a charge of +2 seems to miss being stable by 0.20 eV (which isn't settled) where it comes nearest. In that state, it has 2 O at 1.46 Å, and one O atom has moved 0.9 Å off its site. Stiff modes rule the phonons' mean energy, and far softer ones may rule the atoms' motion, so that Huang–Rhys factor can't be trusted. In our tests in GaN, this method's emission peaks were 0.15 to 0.9 eV too low.", "This method gives each carrier all of its band edge's move from r²SCAN to HSE06, or none of it, though a carrier may really take a part. Carriers that several atoms near the defect share are given none, which may leave the calculated state too low at a charge of +4. So the energy at a charge of +4 turns on that, and isn't settled. That leaves the list of stable charges and the level (+4/+3) unsettled.", "The closed shell at a charge of +2 came out unstable beside a stable open one, from whose structure it wasn't started. So a lower form or spin of it may have been missed, and its energy and levels aren't settled. That charge may be the lowest in mid-gap, so the energy there isn't settled.", "These numbers aren't settled, and are only for information. The charges that came out stable are +4, +3, +1 and 0.", "With the Fermi level near enough to the valence-band top its energy may be below zero, and if so it would form until it had pushed the Fermi level back.", "The size correction reaches 1.9 eV, so the energy at a charge of +4 is less sure. By this method, the last hole at a charge of +4 is bound hardly more deeply, if at all, than one that traps itself in the perfect crystal, which gains 0.67 eV with its self-interaction avoided. So it may belong or pass to the host, and that charge may not be stable. Each charge's spin was chosen at a k-point that splits degenerate levels, and in PBEsol unless another came close there or a triplet was run as above, so a higher one may be the true one. Only its likeliest places were calculated, so a lower one may have been missed. Only the nearest neighbours are listed, so longer bonds may be left out. In such a compound of Bi, HSE06's gap may be too wide as well as too narrow, and the levels' depths err with it. The edges' error also passes into the formation energies of charged states, and of those with a shallow or localised carrier.", "At one or more charges, the potentials at the distant atoms, on which the correction for the supercell's size is aligned, disagree among themselves. So that correction is unusually uncertain there, and the values that it's likeliest to spoil aren't given.", "The remaining notes are on the crystal's structure and ground state.", "Learned potentials relaxed some other structures of this formula and put them higher, and DFT didn't calculate them, so one may still be lower."]}, "run_times": {"this_property": ["Our DFT code, HSE06 single point with band energies (9 atoms, 4×4×4 k-mesh, bands at 2 k-points): 25 s on 16 vCPUs (AMD EPYC).", "Our DFT code, r²SCAN single point with band energies (9 atoms, 5×5×5 k-mesh, bands at 4 k-points): 10 s on 4 vCPUs (AMD EPYC).", "Our DFT code, r²SCAN DFPT Γ-point phonons, permittivity and Born charges with their ground state (9 atoms, 5×5×5 k-mesh, further k-points of its own for the field's response): 27 s on 16 vCPUs (AMD EPYC).", "pydefect, finite-size charge corrections, 29 runs: 2 to 3 s each on 4 vCPUs, summing to 63 s.", "Our DFT code, r²SCAN relaxation of a supercell's atoms, to compare its spins, 2 runs (55 atoms, 1 k-point): 1.7 min (5 steps) and 5.2 min (spin-polarised, 6 steps) on 4 vCPUs (Intel Xeon).", "Our DFT code, r²SCAN single point, 8 runs (1 k-point): from 24 s (54 atoms) to 78 s (55 atoms, spin-polarised, charged cell) on 4 vCPUs (Intel Xeon), summing to 6.8 min.", "Its runs, timed or not, include those on the perfect crystal, and any on an element, but not those behind its hull of competing phases."]}}